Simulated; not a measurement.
{"formula": "Cu8O7", "space_group": "I-4m2", "property": "magnetic ground state among collinear orders", "method": {"name": "r²SCAN", "program": "dft", "known_error": "On oxides and halides that come out as metals without a U in our tests, it told rightly whether a magnet has a net moment or is an antiferromagnet in 25 of 44, and gave moments to 32 of 38 that have no magnetic order. Its competing phases and elements may have used one too. Put on one zero, their energies agreed within 0.13 meV per atom in nine of ten, but about one magnetic run in fifty ended in another state."}, "notes": ["The moments are spins alone, and a site's is that within a sphere whose radius is about 0.4 of its atom's shortest bond.", "A label such as Cu1 counts that element's sites, in the structure's order.", "The polarisation is averaged over about 0.1 eV, and is negative since it favours the spin of the negative moments.", "r²SCAN binds monovalent Cu in oxides too weakly against divalent Cu and the metal, by about 0.1 eV for each Cu atom in our test against measurement. So it makes Cu₂O unstable against CuO and Cu, though the real one is stable.", "Without a U, r²SCAN can turn an insulating oxide or halide with moments into a metal.", "r²SCAN can give a metal moments that are too large, or that the real one lacks, and can choose the wrong order."], "caution": "Some of these results are doubtful; see the notes after them.", "values": {"magnetic_order": "ferrimagnetic", "kind_of_order_is_decided_in_this_method": false, "net_moment_μB_per_formula_unit": 0.0, "site_moments_μB": {"Cu1": 0.3, "Cu2": [0.55, -0.58], "O1": 0.42, "O2": -0.17, "O3": -0.15, "O4": [0.05, -0.13], "O5": [0.08, -0.08]}, "spin_polarisation_at_fermi_level_percent": -95, "whole_band_gap_of_the_insulating_spin_eV": 0.63, "list_of_orders": [{"order": "the ground state's order (spins opposed in none of the Cu1–Cu1 pairs at 2.84 Å, half of the Cu2–Cu2 pairs at 2.84 Å and 3/4 of the Cu1–Cu2 pairs at 2.88 Å)", "energy_meV_per_magnetic_atom": -13.8}, {"order": "spins opposed in none of the Cu1–Cu1 pairs at 2.84 Å, none of the Cu2–Cu2 pairs at 2.84 Å and half of the Cu1–Cu2 pairs at 2.88 Å", "energy_meV_per_magnetic_atom": -12.2}, {"order": "spins opposed in none of the Cu1–Cu1 pairs at 2.84 Å, all of the Cu2–Cu2 pairs at 2.84 Å and half of the Cu1–Cu2 pairs at 2.88 Å", "energy_meV_per_magnetic_atom": -11.3}, {"order": "parallel spins", "energy_meV_per_magnetic_atom": 0}, {"order": "spins opposed in all of the Cu1–Cu1 pairs at 2.84 Å, all of the Cu2–Cu2 pairs at 2.84 Å and half of the Cu1–Cu2 pairs at 2.88 Å", "energy_meV_per_magnetic_atom": 1.9}]}, "structure": {"cell": {"a": 5.758, "c": 10.097}, "sites": [["Cu", "8i", 0.2537, 0, 0.134], ["Cu", "8i", 0.2534, 0, 0.6211], ["O", "2a", 0, 0, 0], ["O", "2b", 0, 0, 0.5], ["O", "2c", 0, 0.5, 0.25], ["O", "4e", 0, 0, 0.2527], ["O", "4f", 0, 0.5, 0.5145]], "relaxed_in": "r²SCAN", "starting_structure": "a calculated one from the Alexandria database"}, "ground_state": {"method": "r²SCAN", "program": "dft", "energy_above_hull_meV_per_atom": 86}, "notes_on_the_results": {"notes": ["By their coarse meshes of k-points, the list's energies can be several meV off.", "Another structure of this formula, one from the Materials Project in space group Cm, lies 10 meV per atom below the crystal.", "The magnetic order is undecided, since the lowest states are too close to rank with confidence. One of them has a net moment of 2.0 μB per formula unit, and the values are for another. Spins are opposed in half of the Cu2–Cu2 pairs at 2.84 Å and in 2/3 of the Cu1–Cu2 pairs at 2.88 Å.", "This is the lowest state found from 46 collinear starts. The list's distances and energies, per magnetic atom, are from rougher runs with fewer k-points, on the structure relaxed from parallel spins. With the two compared states relaxed and with the full k-points, this state lies 16.1 meV per magnetic atom below parallel spins. The list leaves out further states, from −10.2 up. The atoms that count as magnetic here are 7/8 of the Cu.", "In its magnetic order, a distortion strains the crystal by up to 2.1% and shifts atoms by up to 0.06 Å, which is averaged out in the structure that is given.", "It is a half-metal, with its gap in the spin of the positive moments."]}}